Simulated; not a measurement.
{"formula": "SrCa2Bi2", "space_group": "P-3m1", "property": "lattice thermal conductivity", "of": {"temperature_K": 600}, "method": {"name": "the phonons' Boltzmann equation with three-phonon, four-phonon and isotope scattering, and wave-like tunnelling between branches, on forces from r²SCAN+rVV10", "program": "The DFT code, phono3py 4.13 and FourPhonon 1.3, with our own scripts for the force constants", "known_error": "In our test of r²SCAN near 300 K on 44 crystals that are bonded in three dimensions, it lay typically 13% above single crystals' measured values and 50% above polycrystals', and one in ten was off by a factor of 2."}, "notes": ["The crystal is taken as perfectly ordered, and any mixing of its elements on one kind of site, as in a solid solution, would usually lower the conductivity, and greatly if their masses differ widely.", "The conductivity is a mean over directions, for the perfect lattice as it is at 0 K, whether or not that survives to this temperature.", "The force constants were fitted to the forces in 114 randomly displaced supercells, with Born charges found by perturbation theory with r²SCAN.", "The strongest bonds set the cubic forces' share, which says little of a loosely held atom.", "The carriers' medians are weighted by the heat that each mode carries, and that of the free path needn't be the product of the other two. These medians follow whichever modes still carry the heat, so more scattering can raise them.", "Branches are counted from the lowest at each wavevector.", "The phonons' mesh has 2,475 wavevectors, and a listed mode's share of the heat is that of all its equivalent wavevectors together. The modes nearest Γ also stand for the longer waves that the mesh misses, so their shares, and those of the lowest frequencies, depend on the mesh.", "Tunnelling between branches is in the conductivity, and is left out of the shares of the heat and of the medians.", "Wavevectors q are in the reciprocal axes of the conventional cell.", "The vibrations are calculated without spin–orbit coupling, which can shift them with such heavy atoms.", "The remaining notes are on the crystal's structure and ground state.", "Without spin–orbit coupling, the gap in r²SCAN+rVV10 of a compound of Pb, Bi or Po can be far wider than the real one, as it is in PbTe and Bi₂Te₃.", "With spin–orbit coupling a gap in r²SCAN+rVV10 is usually too narrow, so it needn't be nearer the real one than the gap without."], "structure": {"cell": {"a": 5.196, "c": 8.036}, "sites": [["Sr", "1a", 0, 0, 0], ["Ca", "2d", "1/3", "2/3", 0.3542], ["Bi", "2d", "1/3", "2/3", 0.765]], "relaxed_in": "r²SCAN+rVV10", "starting_structure": "a calculated one from the Alexandria database"}, "values": {"conductivity_W_per_m_K": 1.2, "conductivity_by_axis_W_per_m_K": {"a": 1.2, "b": 1.2, "c": 1.3}, "isotopically_pure_conductivity_W_per_m_K": 1.2, "conductivity_in_100_nm_grains_W_per_m_K": 0.91, "conductivity_by_axis_within_one_100_nm_grain_W_per_m_K": {"a": 0.89, "b": 0.89, "c": 0.94}, "frequency_below_which_heat_is_carried_in_100_nm_grains_cm-1": {"50%": 36, "90%": 72}, "percent_of_heat_by_the_lowest_three_branches_in_100_nm_grains": 76, "lattice_thermal_diffusivity_mm2_per_s": 1.1, "isochoric_heat_capacity_MJ_per_m3_K": 1.09, "heat_carriers": {"median_free_path_nm": 22, "median_speed_km_per_s": 1.7, "median_lifetime_ps": 12, "percent_of_heat_capacity_that_carries_half_the_heat": 1.2}, "frequency_below_which_heat_is_carried_cm-1": {"50%": 29, "90%": 66}, "percent_of_heat_by_frequency_cm-1": {"0 to 10": 5, "10 to 20": 23, "20 to 30": 23, "30 to 40": 17, "40 to 50": 11, "50 to 60": 8, "60 to 70": 6, "70 to 80": 3, "80 to 90": 0, "over 90": 5}, "percent_of_heat_by_branch": {"1": 27, "2": 26, "3": 30, "4": 5, "5": 6, "6": 2, "7 to 15": 5}, "modes_that_carry_the_most_heat": [{"branch": 3, "at": "q = (1/15, 0, 0)", "equivalent_wavevectors": 6, "frequency_cm-1": 16, "speed_km_per_s": 3.2, "lifetime_ps": 53, "percent_of_heat": 4.9}, {"branch": 3, "at": "q = (0, 1/15, 1/11)", "equivalent_wavevectors": 6, "frequency_cm-1": 21, "speed_km_per_s": 3.3, "lifetime_ps": 50, "percent_of_heat": 3.8}, {"branch": 2, "at": "q = (1/15, 0, 1/11)", "equivalent_wavevectors": 6, "frequency_cm-1": 12, "speed_km_per_s": 1.9, "lifetime_ps": 120, "percent_of_heat": 3.2}, {"branch": 3, "at": "q = (0, 0, 1/11)", "equivalent_wavevectors": 2, "frequency_cm-1": 10, "speed_km_per_s": 2.6, "lifetime_ps": 200, "percent_of_heat": 3.1}, {"branch": 1, "at": "q = (1/15, 0, 1/11)", "equivalent_wavevectors": 6, "frequency_cm-1": 10, "speed_km_per_s": 1.7, "lifetime_ps": 140, "percent_of_heat": 3.0}, {"branch": 3, "at": "q = (1/15, 1/15, 1/11)", "equivalent_wavevectors": 12, "frequency_cm-1": 31, "speed_km_per_s": 3.1, "lifetime_ps": 14, "percent_of_heat": 1.6}, {"branch": 3, "at": "q = (1/15, 0, 1/11)", "equivalent_wavevectors": 6, "frequency_cm-1": 21, "speed_km_per_s": 3.3, "lifetime_ps": 20, "percent_of_heat": 1.5}, {"branch": 2, "at": "q = (1/15, 0, 2/11)", "equivalent_wavevectors": 6, "frequency_cm-1": 19, "speed_km_per_s": 2.0, "lifetime_ps": 51, "percent_of_heat": 1.1}], "heat_capacity_weighted_anharmonic_linewidth_percent_of_frequency": 3.9, "cubic_forces_at_classical_thermal_displacements_percent_of_harmonic": 28, "four_phonon_percent_of_heat_carrying_phonons_scattering": 13, "tunnelling_percent_of_conductivity": 5}, "ground_state": {"method": "r²SCAN+rVV10", "program": "dft", "energy_above_hull_meV_per_atom": 0, "magnetic_order": "none"}, "notes_on_the_results": {"notes": ["The conductivity would be 15% higher without four-phonon scattering, and unchanged in the relaxation-time approximation.", "Our own correction for the longest sound waves, which phono3py's mesh samples poorly, gives 9% of the conductivity.", "The grains' walls are taken to scatter every phonon. The conductivity in grains includes 0.06 W/(m K) of tunnelling, which was calculated again with the walls' scattering added to the modes' widths. The values by axis within one grain include tunnelling.", "Tunnelling isn't calculated again for the mean values without four-phonon scattering and with one isotope of each element, but is held at 0.06 W/(m K).", "By the fitted force constants, the lowest optical mode at Γ is 58 cm⁻¹, moving the atoms mostly perpendicular to c, with 92% of its kinetic energy on Bi; and the lowest mode of the waves that double the cell, at L, is 35 cm⁻¹, with 77% of its kinetic energy on Bi, 12% on Sr and 11% on Ca. Under 40 cm⁻¹ the fit can be off by tens of cm⁻¹, and can hide a weak instability. A mode can be low because its atoms are heavy, so these shares needn't show which atom is held most loosely.", "A separate calculation of its harmonic spectrum, by frozen waves, found no imaginary mode at its own wavevectors."]}, "run_times": {"this_property": ["Drawing of randomly displaced supercells: 1 s on 4 vCPUs (AMD EPYC).", "r²SCAN+rVV10 single point, 72 runs: from 8 s (25 atoms, 2×2×2 k-mesh) to 27 s (30 atoms, 18 k-points) on 16 vCPUs (AMD EPYC), summing to 15 min.", "r²SCAN+rVV10 single point, 46 runs: from 15 s (20 atoms, 2×2×2 k-mesh) to 26 s (30 atoms, 4 k-points) on 4 vCPUs (AMD EPYC), summing to 15 min.", "r²SCAN DFPT permittivity and Born charges with their ground state (5 atoms, 144 k-points, 486-point k-mesh for the density and further k-points of its own for the field's response): 27 s on 16 vCPUs (AMD EPYC).", "phono3py and FourPhonon, phonon Boltzmann transport with three-phonon scattering and randomly sampled four-phonon processes, after a fit of force constants to given forces (5 atoms, 2,475 three-phonon q-points): 3.0 min on 16 vCPUs (AMD EPYC).", "Together these used 5.8 vCPU-hours."]}}